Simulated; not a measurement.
{"formula": "Ba4Cu3Ge20", "space_group": "Pm-3n", "property": "relaxed structure and ground state", "method": {"name": "r²SCANh", "program": "dft", "in_general": "The crystal is relaxed with density functional theory in a plane-wave PAW code, using r²SCANh, a hybrid of r²SCAN with a tenth of exact exchange, with spin. DFT starts from a learned potential's guess (PET-MAD or PET-OMat) where that lies near the starting structure, and from the starting structure too where the guess goes far. A few collinear magnetic orders are tried wherever a moment survives, and the relaxation keeps the starting symmetry unless such an order lowers it. All this is at 0 K, for perfectly ordered crystals, without zero-point energy, spin–orbit coupling, a Hubbard U or long-range dispersion forces. Here r²SCAN relaxes each crystal first and searches its magnetic orders. r²SCANh then relaxes it again on a coarser k-mesh, and its energy is corrected to the usual mesh by the change that r²SCAN shows between the two. That leaves an error of about 2 meV per atom in an insulator, and up to 20 in a metal. Where both functionals give a crystal no moments and a gap of over 0.15 eV, and r²SCAN shows that the coarser mesh displaces its structure, that is corrected in the same way."}, "notes": ["r²SCANh began from r²SCAN's result, and ran on a coarser k-mesh. Its energy is corrected to the usual mesh by the change that r²SCAN shows between the two, which in a metal leaves it uncertain by 5 to 20 meV per atom."], "values": {"volume_Å3_per_atom": 22.52, "density_g_per_cm3": 5.99, "formation_energy_eV_per_atom": -0.319, "band_gap_eV": 0.0, "magnetic_order": "none"}, "structure": {"cell": {"a": 10.674}, "sites": [["Ba", "2a", 0, 0, 0], ["Ba", "6c", 0.25, 0, 0.5], ["Cu", "6d", 0.25, 0.5, 0], ["Ge", "16i", 0.1831, 0.1831, 0.1831], ["Ge", "24k", 0, 0.1196, 0.3153]], "relaxed_in": "r²SCANh", "starting_structure": "a measured one from the Crystallography Open Database", "before_relaxation": {"space_group": "Pm-3n", "cell": {"a": 10.676}, "sites": [["Ba", "2a", 0, 0, 0], ["Ba", "6c", 0.25, 0, 0.5], ["Cu", "6d", 0.25, 0.5, 0], ["Ge", "16i", 0.1832, 0.1832, 0.1832], ["Ge", "24k", 0, 0.1194, 0.3148]]}}, "measured": ["Measured at an unlisted temperature: a = 10.676 Å (Johnsen et al., Chemistry of Materials 18, 4633, 2006; COD 4002394). The relaxed volume is 0.1% smaller. In the measured cell, the relaxed fractional coordinates put every atom within 0.01 Å of its measured place."], "notes_on_the_results": {"notes": ["Relaxed Ba₄Cu₃Ge₂₀: space group Pm-3n, 54 atoms in the primitive cell, 22.52 Å³ per atom, 5.99 g/cm³", "Neighbours: Ba1 has 20 Ge (8 at 3.39 and 12 at 3.60 Å). Ba2 has 20 Ge (8 at 3.55, 8 at 3.97 and 4 at 4.12 Å) and 4 Cu at 3.77 Å. Cu has 4 Ge at 2.41 Å and 4 Ba at 3.77 Å. Ge1 has 4 Ge (1 at 2.47 and 3 at 2.50 Å), 4 Ba (1 at 3.39 and 3 at 3.97 Å) and 3 Cu at 3.97 Å [6 more Ge at 3.91 to 3.98 Å]. Ge2 has 1 Cu at 2.41 Å, 3 Ge (2 at 2.50 and 1 at 2.55 Å) and 4 Ba (2 at 3.55, 1 at 3.60 and 1 at 4.12 Å) [7 more Ge at 3.94 to 4.03 Å].", "Formation energy: −0.319 eV per atom, from bcc Ba (space group Im-3m), fcc Cu (space group Fm-3m) and Ge (space group Fd-3m).", "Magnetism: no moments.", "r²SCAN had relaxed the crystal to 22.60 Å³ per atom.", "Band gap (r²SCANh): none, so it is a metal."]}, "run_times": {"this_calculation": ["The learned potential PET-MAD, first guess at the structure, which DFT may not use (54 atoms): 14 s on 4 vCPUs (AMD EPYC).", "r²SCAN single point, 3 runs (54 atoms): from 22 s to 36 s (both of those: 5×5×5 k-mesh) on 16 vCPUs, summing to 89 s.", "r²SCAN single point (54 atoms, 4 k-points): 18 s on 4 vCPUs (AMD EPYC).", "r²SCAN relaxation (54 atoms, 32 k-points, 4 steps): 24 s on 16 vCPUs (AMD EPYC).", "r²SCANh relaxation (54 atoms, 4 k-points, 4 steps): 11 min on 32 vCPUs (AMD EPYC).", "Together these used 6.6 vCPU-hours."]}}